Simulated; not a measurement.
{"formula": "MgAgGa2", "space_group": "P4/mmm", "property": "electric field gradients and quadrupole couplings", "method": {"name": "r²SCAN", "program": "dft", "known_error": "In our tests on 74 crystals, 83 quadrupole couplings of various elements lay typically 10% from the measured ones, and within 25% four times in five, though small ones can be far off."}, "notes": ["The gradients are for atoms at rest. Vzz is the tensor's principal value of largest size. A coupling is the size of eQVzz/h, for the isotope's tabulated quadrupole moment Q (Stone, IAEA, INDC(NDS)-0833, 2021)."], "caution": "Some of these results are doubtful; see the notes after them.", "structure": {"cell": {"a": 4.063, "c": 4.231}, "sites": [["Mg", "1a", 0, 0, 0], ["Ag", "1c", 0.5, 0.5, 0], ["Ga", "2e", 0, 0.5, 0.5]], "relaxed_in": "r²SCAN", "starting_structure": "a calculated one from the Alexandria database"}, "values": {"sites": {"Mg": {"Vzz_1e21_V_per_m2": 0.18, "asymmetry": 0.0, "isotope": "25Mg", "quadrupole_coupling_size_MHz": 0.871, "highest_NQR_line_MHz": 0.261}, "Ag": {"Vzz_1e21_V_per_m2": -2.93, "asymmetry": 0.0}, "Ga": {"Vzz_1e21_V_per_m2": 2.42, "asymmetry": 0.23, "Vzz_axis": "at right angles to c", "isotope": "69Ga", "quadrupole_coupling_size_MHz": 9.99, "highest_NQR_line_MHz": 5.04}}}, "ground_state": {"method": "r²SCAN", "program": "dft", "energy_above_hull_meV_per_atom": 62, "magnetic_order": "none"}, "notes_on_the_results": {"notes": ["At Ga, a coarser mesh of k-points changes the gradient by 5%.", "By Löwdin's projections, Ga's p orbital along the axis of Vzz holds 0.74 electrons, and the two across it 0.92 each on average. These counts move charge from anions to cations, so they compare only between sites with like neighbours, and to about 0.03 electron. In our tests an imbalance of under 0.2 electron followed the gradient poorly.", "At Mg and Ag, a coarser mesh of k-points may change the gradient by up to a quarter, or by 0.04 × 10²¹ V/m² where it is small."]}, "run_times": {"this_property": ["r²SCAN single point with electric field gradients (4 atoms, 14,112 k-points): 16 s on 16 vCPUs (AMD EPYC).", "r²SCAN single point with electric field gradients (4 atoms, 5,488 k-points): 21 s on 4 vCPUs (AMD EPYC).", "r²SCAN single point (4 atoms, 2,816 k-points): 16 s on 4 vCPUs (AMD EPYC).", "Together these used 6.7 vCPU-minutes."]}}